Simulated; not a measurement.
{"formula": "Y6RhAl2", "space_group": "P-62m", "property": "optical response and colour of a metal", "method": {"name": "r²SCAN", "program": "dft", "known_error": "In our tests on 21 metals, its reflectance near 633 nm missed the measured one by 4 percentage points in the median, but by 19 to 28 in copper, TiN and AuAl₂, and in an earlier test by 38 in VN."}, "notes": ["The spectrum is that of independent particles, without local fields or spin–orbit coupling. The free electrons' damping isn't calculated, but taken as 0.1 eV. The transitions between bands are smeared by 0.1 eV, and their lifetimes, which would smooth peaks and dips, are left out.", "A reflectance is a flat surface's at normal incidence, and the colour is that of its mirror reflection in daylight. They and ε are means over polarisations. The film is free-standing and has that mean ε, and the sunlight is AM1.5G. The sphere is far smaller than the wavelength, and a value for a range is a mean over photon energy.", "These are the figures of the magnetic order that is given, and can change much with that order. The plasma energy and colour can be far off if the moments are false.", "The lowest plasmon is taken as the first energy at which ε₁ rises through zero with an ε₂ under 2, or under 5 if that zero is sharp. The strongest peak of energy loss can lie far higher. Over 8 eV ε₁ often grazes zero, so the plasmon can be many eV wide, and another zero could have counted. Its energy hasn't been tested against measurement.", "The remaining notes are on the crystal's structure and ground state.", "r²SCAN can give a metal moments that are too large, or that the real one lacks, and can choose the wrong order."], "values": {"unscreened_plasma_energy_of_free_electrons_eV": 2.53, "least_unscreened_plasma_energy_over_polarisations_eV": 1.58, "polarisation_of_plasmon_and_onset": "along c", "lowest_plasmon_eV": 12.75, "interband_onset_eV": null, "reflectance_percent": {"450 nm": 45, "550 nm": 44, "633 nm": 47, "650 nm": 48}, "permittivity_at_633_nm": {"ε1": 0.0, "ε2": 13}, "interband_ε2": {"0.5 eV": 47, "0.75 eV": 38, "1 eV": 32, "1.25 eV": 23, "1.5 eV": 18, "2 eV": 13, "3 eV": 10, "5 eV": 6.5}, "colour_CIELAB": {"L*": 73, "a*": 1, "b*": -1, "C*": 2}, "sunlight_absorbed_by_an_opaque_piece_percent": 47, "daylight_through_a_10_nm_film_percent": 34, "width_of_hyperbolic_range_eV": 0.0, "absorption_of_a_small_sphere_in_water_um2_per_um3": {"400 to 700 nm": 20, "700 to 1350 nm": 7.1}, "mean_interband_ε2_from_800_to_2500_nm": 31}, "structure": {"cell": {"a": 8.561, "c": 3.809}, "sites": [["Y", "3f", 0.4048, 0, 0], ["Y", "3g", 0.7552, 0, 0.5], ["Rh", "1a", 0, 0, 0], ["Al", "2d", "1/3", "2/3", 0.5]], "relaxed_in": "r²SCAN", "starting_structure": "a calculated one from the Alexandria database"}, "ground_state": {"method": "r²SCAN", "program": "dft", "energy_above_hull_meV_per_atom": 46, "magnetic_order": "ferromagnetic"}, "notes_on_the_results": {"notes": ["The free electrons' plasma energy is 2.53 eV (1.6 across c and 3.8 along c). The plasmon is given for light polarised along c, where the crystal conducts best. That polarisation's ε₁ first rises through zero at 3.10 eV, but with an ε₂ of 7.5 that is too damped to count as a plasmon. The lowest zero that is sharp, or has little loss, is the plasmon at 12.75 eV.", "For light polarised along c, the ε₂ of the transitions between bands is already over 1 at 0.3 eV, the lowest energy that is looked at, so no onset is given. A clear window, in which it stays under 1 just above the plasmon, is looked for only where the plasmon lies under 5 eV.", "At 633 nm, by axis, ε is 1.2 + 13i across c and −2.4 + 14i along c. Depending on the polarisation, it reflects 45% across c and 51% along c, a contrast of 6 points.", "The absorption of a small sphere of it in water has no strong, clear peak between 0.5 and 5 eV, but rises to 72 μm² per μm³ by 5 eV. The sphere's plasmon needs ε₁ near −3.5 and a small ε₂.", "From 1.77 eV to 2.83 eV, ε₁ is negative for one polarisation and positive for another, and that is the widest of several such stretches. But to count as hyperbolic it has to be larger in size than ε₂ in both, and no such range is 0.05 eV wide. Within that stretch it comes nearest at 2.47 eV, where ε is 1.7 + 13i across c and −1.9 + 14i along c."]}, "run_times": {"this_property": ["r²SCAN single point with independent-particle optics (9 atoms, 468 k-points, 151 bands, k·p interpolation between the k-points, spin-polarised): 4.5 min on 4 vCPUs (AMD EPYC)."]}}